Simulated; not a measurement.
{"formula": "Ra2HoCu2CoO7", "space_group": "Pmmm", "property": "refractive index and optical absorption", "method": {"name": "r²SCAN+U by independent particles, moved to HSE06's gap, without excitons, local fields, phonons or spin–orbit coupling", "program": "our DFT code", "known_error": "We have no test on magnets or with 4f electrons held in the core, and in our tests on 54 other crystals with direct gaps over 1.2 eV, it missed the refractive index measured below the gap by 3% on average."}, "notes": ["Spin–orbit coupling, which is left out, may change the gap and this spectrum.", "Spin–orbit coupling, which is left out, may lower the onsets.", "HSE06 can hold up moments and open a false gap in a compound that is really a metal, as many with one d electron or a mixed valence are.", "The onsets share the error of HSE06's gap. In our tests on 44 magnetic insulators of 3d metals, HSE06 missed the measured gap, mostly an edge of absorption, by 0.7 eV on average, and was usually too wide.", "The remaining notes are on the crystal's structure and ground state.", "Nearly all the compounds of Ra from which the hull is built are copies of like elements' compounds, so a missing competing phase is likelier than usual.", "Ho is calculated as trivalent, with its 4f electrons held in the core, so their moment and levels are left out. Its PAW file is pslibrary's, regenerated with an added f projector that was set by agreement with VASP.", "r²SCAN binds monovalent Cu in oxides too weakly against divalent Cu and the metal, by about 0.1 eV for each Cu atom in our test against measurement. So it makes Cu₂O unstable against CuO and Cu, though the real one is stable.", "r²SCAN+U can choose the wrong magnetic order, or give one to a crystal that really has none."], "caution": "Some of these results are doubtful; see the notes after them.", "values": {"refractive_index_at_long_wavelengths": 2.46, "electronic_permittivity": 6.06, "refractive_index_at_589_nm": 3.01, "refractive_index_at_589_nm_by_polarisation": {"along a": 3.07, "along b": 3.41, "along c": 2.48}, "birefringence_at_long_wavelengths": 0.43, "birefringence_at_589_nm": 0.933, "abbe_number": null, "onset_of_direct_absorption_at_1_per_μm_eV": 2.29, "onset_above_band_gap_eV": 0.59, "onset_of_direct_absorption_at_10_per_μm_eV": 2.48, "direct_absorption_at_589_nm_per_μm": 0.084, "efficiency_of_an_ideal_solar_cell_0.5_μm_thick_by_direct_absorption_percent": 12.4}, "structure": {"cell": {"a": 3.87, "b": 3.872, "c": 12.103}, "sites": [["Ra", "2q", 0, 0, 0.3113], ["Ho", "1a", 0, 0, 0], ["Cu", "2t", 0.5, 0.5, 0.1277], ["Co", "1h", 0.5, 0.5, 0.5], ["O", "1d", 0.5, 0, 0.5], ["O", "2r", 0, 0.5, 0.1163], ["O", "2s", 0.5, 0, 0.1156], ["O", "2t", 0.5, 0.5, 0.3516]], "relaxed_in": "r²SCAN+U (U = 2.3 eV on Co)", "starting_structure": "a guess, made by putting other elements into another crystal's structure, with its cell estimated from like compounds, by learned potentials and a fit to DFT's volumes"}, "ground_state": {"method": "r²SCAN+U", "program": "our DFT code", "energy_above_hull_meV_per_atom": 32, "magnetic_order_without_4f_moments": "antiferromagnetic"}, "notes_on_the_results": {"notes": ["Every transition is moved up by 1.23 eV, which makes the least direct gap 1.70 eV, as in HSE06. That is also its band gap.", "The transition across r²SCAN+U's least direct gap is forbidden or nearly so: its Kane energy 2|p|²/m is under 0.01 eV. No transition at that point up to 3.0 eV higher has a mean Kane energy of 1 eV.", "Direct absorption that is under 1 per μm, but can still matter in a thick piece, begins at the least direct gap of 1.70 eV.", "Some polarisation reaches 1 per μm at 2.25 eV, and at 2.40 eV all of them do, a spread of 0.15 eV. By axis, it is first reached at 2.40 eV along a, 2.30 eV along b and 2.25 eV along c.", "Up to 9 eV, the mean ε₂, smoothed by 0.1 eV, has peaks of 13 at 2.6 eV, 2.5 at 4.3 eV and 3.5 at 5.7 eV.", "Light of 589 nm lies above the direct gap, so the index there is the real part of a complex one, which we haven't tested and which can change fast with the wavelength. The mean index rises by 1.4237 from 656 to 486 nm, for an Abbe number of 1.4, which doesn't count, since the crystal absorbs at or near those wavelengths.", "Sunlight (AM1.5G) offers 22.3 mA/cm² above the band gap of 1.70 eV, of which a film 500 nm thick on a mirror, with no reflection at its front, absorbs 9.8. With only the radiative loss of a perfect absorber with that gap, a film's efficiency would be 12.4%. That is as uncertain as the absorption near the edge.", "The shift exceeds the gap that it corrects, so the strength of the absorption near the edge is uncertain. Where that absorption is strong, the index is uncertain too, even at long wavelengths. In a magnet one shift for all transitions is crude, and those within an ion's own shell, which colour many such crystals, are missing. Its magnetic order, with its orbitals, has less symmetry than the given structure, and so adds to any difference between polarisations. Domains, or warmth, would average that part out. The 4f electrons of Ho are held in the core, so every transition from or to them is missing, and the real crystal can absorb light below these onsets.", "The remaining notes are on the crystal's structure and ground state.", "The crystal has moments on Cu, which has no U, and in our tests on such compounds the gap in r²SCAN+U was typically a third of HSE06's."]}, "run_times": {"this_property": ["Our DFT code, HSE06 single point with band energies (26 atoms, 9 k-points, bands at 4 k-points, spin-polarised): 6.6 min on 32 vCPUs (AMD EPYC).", "Our DFT code, r²SCAN+U single point with independent-particle optics, 2 runs (26 atoms, 100 k-points, spin-polarised): 76 s (1 k-point for the optics, 71 empty bands) and 80 min (118 empty bands, k·p interpolation between the k-points) on 16 vCPUs (AMD EPYC).", "Together these used 25 vCPU-hours."]}}